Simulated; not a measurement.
{"formula": "Rb3NaCu2F9", "space_group": "P-3m1", "property": "magnetic ordering temperature, exchange couplings and magnons", "method": {"name": "r²SCAN fit to collinear orders' energies, with a classical Monte Carlo", "program": "The DFT code and UppASD 6.0.2", "known_error": "Our tests had too few crystals with such spins to give its error."}, "notes": ["These values belong to the calculated collinear order, which may well not be the real one, and another order would have others.", "The couplings are from the energies of collinear orders, with the relaxed crystal held. 12 runs were made, in cells of up to 30 atoms. The k-meshes have 45 to 100 points. The order's distortion, which is averaged out of the structure, is left out of these runs too. It lowers the calculated order, so the model can understate that order's stability and its ordering temperature.", "The Curie–Weiss temperature is much rougher than an ordering temperature, and can have the wrong sign where couplings compete.", "With the same couplings, quantum spins S would have mean-field and Curie–Weiss temperatures (S + 1)/S times as large as these classical ones.", "The remaining notes are on the crystal's structure and ground state.", "r²SCAN can choose the wrong magnetic order, or give one to a crystal that really has none."], "caution": "Some of these results are doubtful; see the notes after them.", "structure": {"cell": {"a": 5.83, "c": 7.197}, "sites": [["Rb", "1a", 0, 0, 0], ["Rb", "2d", "1/3", "2/3", 0.3443], ["Na", "1b", 0, 0, 0.5], ["Cu", "2d", "1/3", "2/3", 0.843], ["F", "3e", 0.5, 0, 0], ["F", "6i", 0.1779, 0.8221, 0.6903]], "relaxed_in": "r²SCAN", "starting_structure": "a calculated one from the Alexandria database"}, "values": {"neel_temperature_K": null}, "ground_state": {"method": "r²SCAN", "program": "dft", "energy_above_hull_meV_per_atom": 24, "magnetic_order": "antiferromagnetic"}, "notes_on_the_results": {"notes": ["This fit gave KCuF₃ five times its measured temperature, so with spins on Cu none of the figures below is given as a value.", "They are fitted to E = −Σ J e·e over pairs of unit vectors, so a positive J favours parallel spins. There are 5 couplings, out to 7.2 Å, which take in those of longer bonds. Of the couplings, 2 are too small to tell from none, and taken as none. The fit misses the energies by 2.5 meV per spin, where those energies span 95 meV per spin. So large a misfit could hide weak couplings that matter, so the results are rough. The spins are Cu 1.5 μB, by the orders' net moments.", "The chief couplings in meV, each with the first atom's number of such neighbours and how their spins lie: Cu–Cu +11.0 (3 at 4.05 Å, 67% opposed), −15.2 (6 at 5.83 Å, 67% opposed), +7.1 (3 at 7.10 Å, parallel).", "All of one atom's couplings add up to: Cu +40.6 meV. In such a sum each counts as positive where it favours this order. In the model, parallel spins lie 39 meV per spin above this order, with the structure held.", "Cooled in UppASD, the model ends in a spiral or canted state, 2.7 meV per spin below this order. That gain is 11.5% of the cooled state's energy. In that state the Cu–Cu pairs at 5.83 Å that are parallel in this order have a mean cosine of −0.31, and the Cu–Cu pairs at 5.83 Å that are opposed in this order have a mean cosine of −0.59. The gain is under twice what the fit misses its own energies by, so it doesn't show which state is really lower.", "In a classical Monte Carlo (UppASD) the cooled state orders at 48 K, against 177 K in mean field. That state isn't the collinear order that was calculated. In one direction its order has next to no stiffness, since its layers or chains are hardly coupled or since couplings cancel, and a lone layer or chain of such spins never quite orders. So the Monte Carlo's figure is only an estimate: the temperature at which the order spreads across the finite sample that was simulated, or across one of its layers. Whether and where the real crystal orders would depend on its anisotropy and on quantum fluctuations, which are left out. The Curie–Weiss temperature is −143 K for these classical spins.", "The remaining notes are on the crystal's structure and ground state.", "In its magnetic order, a distortion strains the crystal by up to 1.8% and shifts atoms by up to 0.05 Å, which is averaged out in the structure that is given.", "Without a U, the gap in r²SCAN of a compound with moments on an open d shell can be several times too narrow."]}, "run_times": {"this_property": ["r²SCAN single point, 10 runs (30 atoms, spin-polarised): from 12 s (50 k-points) to 58 s (48 k-points) on 16 vCPUs, summing to 3.4 min.", "r²SCAN single point, 2 runs (15 atoms, 100 k-points, spin-polarised): 17 to 31 s each on 4 vCPUs (Intel Xeon).", "UppASD, classical Heisenberg Monte Carlo temperature scan with the model's ground state (4 spins and 24 couplings per cell, supercells of some thousands of spins): 99 s on 16 vCPUs (AMD EPYC).", "Together these used 84 vCPU-minutes."]}}